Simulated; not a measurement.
{"formula": "HgS0.381Te0.619", "space_group": "P3_221", "property": "random alloy", "of": {"alloy": "HgS1-xTex", "x": 0.619}, "method": {"name": "r²SCAN+rVV10 on a special quasirandom cell of 84 atoms, at 0 K and without the entropy of mixing; the gap is HSE06's without spin–orbit coupling, self-consistent on one k-point, plus what a dense mesh adds in the end members, and with degenerate band edges averaged", "program": "The DFT code, and icet 4.0 for the arrangement", "known_error": "In our tests on 150 semiconductors to which it gave 1 to 4 eV, HSE06 missed the measured gap by 0.3 eV on average, and was up to about 1 eV too narrow in ionic ones; in 15 alloys, mostly of tetrahedral semiconductors, its bowing was 0.2 eV off on average."}, "notes": ["The gap with spin–orbit coupling is HSE06's, less the 0.03 eV that the coupling takes from the end members' gaps in r²SCAN+rVV10, in proportion.", "The distances are means over each shared site's 2 nearest atoms.", "The formation energy is relative to solid Hg, trigonal Te and orthorhombic S₈."], "values": {"band_gap_eV": 1.34, "band_gap_with_spin_orbit_eV": 1.31, "gap_type": "indirect", "valence_top_at": "A", "conduction_bottom_at": "Γ", "least_direct_gap_eV": 1.48, "gaps_to_the_conduction_edge_at_other_points_eV": {"M": 1.48}, "bowing_at_this_x_eV": 0.5, "end_members_gaps_in_this_structure_eV": {"HgS": 2.21, "HgTe": 0.96}, "mixing_energy_meV_per_atom": 26.4, "interaction_parameter_eV_per_shared_site": 0.224, "formation_energy_eV_per_atom": -0.16, "density_g_per_cm3": 8.5, "volume_Å3_per_atom": 28.5, "volume_above_vegards_law_percent": 1.7, "mean_nearest_neighbour_distances_Å": {"Hg–S": 2.43, "Hg–Te": 2.69}}, "structure": {"cell": {"a": 4.446, "c": 9.989}, "sites": [["Hg", "3a", 0.3066, 0, "2/3"], [{"S": 0.381, "Te": 0.619}, "3b", 0.489, 0, "1/6"]], "relaxed_in": "r²SCAN+rVV10", "starting_structure": "one between the relaxed HgS and HgTe, both begun in the structure of HgS, which is a measured one from the Crystallography Open Database"}, "ground_state": {"method": "r²SCAN+rVV10", "program": "dft", "energy_above_hull_meV_per_atom": 32}, "notes_on_the_results": {"notes": ["The bowing is of the gap from A to Γ, which is 2.27 eV in HgS and 0.96 in HgTe.", "Among measured and predicted phases the hull is of HgTe (F-43m) and HgS (P3_221), and lies 6 meV per atom below the end members in this structure, from which the mixing energy is taken.", "The structure is the supercell's average, in HgS's symmetry, and the atoms lie up to 0.31 Å from its sites. A learned potential took the relaxation's first steps, and DFT finished it."]}, "run_times": {"this_property": ["r²SCAN+rVV10 single point, 2 runs (6 atoms): 3 s (50 k-points) and 11 s (81 k-points, spin-polarised) on 4 vCPUs.", "r²SCAN+rVV10 relaxation (6 atoms, 81 k-points, 7 steps): 7 s on 4 vCPUs (AMD EPYC 9R45).", "r²SCAN+rVV10 relaxation (6 atoms, 300 k-points, 4 steps): 8 s on 16 vCPUs (Intel Xeon).", "r²SCAN+rVV10 single point with band energies, 3 runs (6 atoms, 72 k-points): from 4 s (bands at 20 k-points) to 17 s (bands at 69 k-points) on 4 vCPUs, summing to 25 s.", "r²SCAN+rVV10+SOC single point with band energies (6 atoms, 50 k-points, bands at 10 k-points): 6 s on 4 vCPUs (AMD EPYC).", "The learned potential PET-MAD, first guess at the structure, which DFT may not use (6 atoms): 12 s on 4 vCPUs (AMD EPYC).", "r²SCAN+rVV10 single point, 4 runs (6 atoms): from 10 s (75 k-points, spin-polarised) to 15 s (112 k-points) on 4 vCPUs (AMD EPYC), summing to 46 s.", "r²SCAN+rVV10 relaxation, 2 runs (6 atoms): 16 s (75 k-points, 7 steps) and 18 s (144 k-points, 6 steps) on 4 vCPUs (AMD EPYC).", "r²SCAN+rVV10 relaxation, 2 runs: 7 s (6 atoms, 243 k-points, 2 steps) and 3.8 min (84 atoms, 2×2×2 k-mesh, 8 steps) on 16 vCPUs (AMD EPYC).", "r²SCAN+rVV10 single point with band energies, 6 runs (6 atoms): from 6 s (14 k-points, bands at 6 k-points) to 25 s (144 k-points, bands at 113 k-points) on 4 vCPUs (AMD EPYC), summing to 71 s.", "r²SCAN+rVV10 single point with band energies (84 atoms, 1 k-point, bands at 7 k-points): 68 s on 16 vCPUs (AMD EPYC).", "The learned potential PET-MAD, relaxations of the shaken end members, with the choice of their supercell (84 atoms): 64 s on 4 vCPUs (AMD EPYC).", "HSE06 single point with band energies, 4 runs (6 atoms, bands at 6 k-points): from 22 s (14 k-points) to 48 s (108 k-points) on 16 vCPUs (AMD EPYC), summing to 2.2 min.", "icet and the learned potential PET-MAD, search for a special quasirandom structure, and its relaxation to start DFT from (84 atoms): 83 s on 4 vCPUs (AMD EPYC).", "r²SCAN+rVV10+SOC single point with band energies, 2 runs (6 atoms, 14 k-points, bands at 6 k-points): 12 to 19 s each on 4 vCPUs (AMD EPYC).", "HSE06 single point with unfolded bands (84 atoms, 1 k-point, bands at 4 k-points): 39 min on 32 vCPUs (AMD EPYC).", "Together these used 23 vCPU-hours.", "Of these, the runs added for a random alloy's supercell (methods run: r²SCAN+rVV10, a learned potential, HSE06, r²SCAN+rVV10+SOC) used 23 vCPU-hours.", "A calculation may also rest on runs that weren't added for it.", "Its runs, timed or not, include those on its pure end members."]}}